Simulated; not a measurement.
{"formula": "RbAlThTe4", "space_group": "P2_1/m", "property": "electric field gradients and quadrupole couplings", "method": {"name": "r²SCAN+rVV10", "program": "dft", "known_error": "In our tests on 74 crystals, 83 quadrupole couplings of various elements lay typically 10% from the measured ones, and within 25% four times in five, though small ones can be far off."}, "notes": ["The gradients are for atoms at rest. Vzz is the tensor's principal value of largest size. A coupling is the size of eQVzz/h, for the isotope's tabulated quadrupole moment Q (Stone, IAEA, INDC(NDS)-0833, 2021). A site's number counts its element's sites in the structure's order.", "Spin–orbit coupling is left out, which can move the gradients at and beside Th and Te. In our tests it moved some heavy elements' by next to nothing, and Bi's in Bi₂Se₃ by over half.", "We haven't compared a gradient at Th with measurement, so the known error doesn't cover it.", "The remaining notes are on the crystal's structure and ground state.", "The gap in r²SCAN+rVV10 is typically 20 to 30% too narrow, by our tests.", "With spin–orbit coupling a gap in r²SCAN+rVV10 is usually too narrow, so it needn't be nearer the real one than the gap without."], "caution": "Some of these results are doubtful; see the notes after them.", "values": {"sites": {"Rb": {"Vzz_1e21_V_per_m2": 1.53, "asymmetry": 0.63, "isotope": "87Rb", "quadrupole_coupling_size_MHz": 4.93, "highest_NQR_line_MHz": 2.62}, "Al": {"Vzz_1e21_V_per_m2": 0.82, "asymmetry": 0.92, "Vzz_axis": "along b", "isotope": "27Al", "quadrupole_coupling_size_MHz": 2.91, "highest_NQR_line_MHz": 0.779}, "Th": {"Vzz_1e21_V_per_m2": -27.6, "asymmetry": 0.91, "isotope": "229Th", "quadrupole_coupling_size_MHz": 2075, "highest_NQR_line_MHz": 557}, "Te1": {"Vzz_1e21_V_per_m2": 15.1, "asymmetry": 0.47}, "Te2": {"Vzz_1e21_V_per_m2": 24.6, "asymmetry": 0.41}, "Te3": {"Vzz_1e21_V_per_m2": 13.9, "asymmetry": 0.26}}}, "structure": {"cell": {"a": 7.221, "b": 7.543, "c": 9.889, "beta": 109.37}, "sites": [["Rb", "2e", 0.2294, 0.25, 0.0517], ["Al", "2e", 0.776, 0.25, 0.6731], ["Th", "2e", 0.2327, 0.25, 0.5567], ["Te", "2e", 0.5535, 0.25, 0.4079], ["Te", "2e", 0.5835, 0.25, 0.8499], ["Te", "4f", 0.0244, 0.513, 0.7138]], "relaxed_in": "r²SCAN+rVV10", "starting_structure": "a calculated one from the Alexandria database"}, "ground_state": {"method": "r²SCAN+rVV10", "program": "dft", "energy_above_hull_meV_per_atom": 30, "magnetic_order": "none"}, "notes_on_the_results": {"notes": ["By Löwdin's projections, Al's p orbital along the axis of Vzz holds 0.64 electrons, and the two across it 0.66 each on average. These counts move charge from anions to cations, so they compare only between sites with like neighbours, and to about 0.03 electron. In our tests an imbalance of under 0.2 electron followed the gradient poorly.", "Where the asymmetry is near 1, Vzz's sign and axis say little."]}, "run_times": {"this_property": ["r²SCAN+rVV10 single point with electric field gradients (14 atoms, 72 k-points): 20 s on 16 vCPUs (Intel Xeon).", "r²SCAN+rVV10 single point (14 atoms, 72 k-points): 9 s on 16 vCPUs (AMD EPYC).", "Together these used 7.7 vCPU-minutes."]}}